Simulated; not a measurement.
{"formula": "Ba2(CN2)F2", "space_group": "P-3m1", "property": "effective masses", "method": {"name": "r²SCAN without spin–orbit coupling or phonons, as the bare bands' conductivity masses, averaged over each edge's carriers at 300 K", "program": "The DFT code and BoltzTraP2 26.3.1", "known_error": "We have no test on bands as narrow as its holes', whose masses depend strongly on the functional, and whose real carriers often hop as small polarons, while in our tests the electrons' masses of 12 semiconductors were 8% off HSE06's."}, "notes": ["A carrier's mass is the harmonic mean over directions.", "The distance to the next band is the least at one k-point, among the states within 0.1 eV of the edge.", "The remaining notes are on the crystal's structure and ground state.", "The gap in r²SCAN is typically 20 to 30% too narrow, by our tests."], "values": {"electron_mass_mₑ": 0.63, "electron_masses_by_direction_mₑ": {"in the ab plane": 0.59, "along c": 0.74}, "electron_density_of_states_mass_mₑ": 0.62, "effective_density_of_conduction_states_at_300_K_per_cm3": 1.2e+19, "conduction_bottom_at": "Γ", "distance_to_the_next_conduction_band_eV": 1.52, "hole_mass_mₑ": 20, "hole_masses_by_direction_mₑ": {"in the ab plane": 17, "along c": 33}, "hole_density_of_states_mass_mₑ": 26, "effective_density_of_valence_states_at_300_K_per_cm3": 3.4e+21, "valence_top_at": "L", "distance_to_the_next_valence_band_eV": 0.0}, "structure": {"cell": {"a": 4.349, "c": 8.614}, "sites": [["Ba", "2d", "1/3", "2/3", 0.2908], ["C", "1a", 0, 0, 0], ["N", "2c", 0, 0, 0.143], ["F", "2d", "1/3", "2/3", 0.5984]], "relaxed_in": "r²SCAN", "starting_structure": "a calculated one, made by putting other elements into a structure from the Materials Project or the Crystallography Open Database and relaxing it with the learned potential PET-OMat"}, "ground_state": {"method": "r²SCAN", "program": "dft", "energy_above_hull_meV_per_atom": 6, "magnetic_order": "none"}, "run_times": {"this_property": ["r²SCAN single point with band energies, 3 runs (7 atoms, 81 k-points): from 6 s (bands at 54 k-points) to 11 s (bands at 123 k-points) on 4 vCPUs (AMD EPYC), summing to 24 s.", "r²SCAN single point with band energies, 2 runs (7 atoms, 81 k-points, bands at 320 k-points): 6 to 8 s each on 16 vCPUs (AMD EPYC).", "BoltzTraP2, band interpolation and Boltzmann transport (7 atoms, 3 bands, 193 irreducible k-points): 4 s on 4 vCPUs (AMD EPYC).", "Together these used 5.6 vCPU-minutes."]}}